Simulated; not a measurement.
{"formula": "Pd8Ge2Si", "space_group": "C2/m", "property": "plasma frequency and Fermi velocity", "method": {"name": "r²SCAN", "program": "The DFT code and BoltzTraP2 26.3.1", "known_error": "In our tests on 28 metals, its plasma frequencies missed the measured ones by 13% in the median and were mostly too high, most of all in the magnets Fe and FeSn, at 1.7 and 2.6 times the measured."}, "notes": ["BoltzTraP2 interpolated the bands from 7774 irreducible k-points. The sums over the Fermi surface are at 300 K, without spin–orbit coupling. The plasma frequency is Drude's, unscreened. All electrons are taken to have one mean free path λ, which isn't calculated. Correlations that make electrons heavier are left out."], "values": {"plasma_frequency_eV": 4.72, "rms_fermi_velocity_1e5_m_per_s": 6.17, "resistivity_times_mean_free_path_1e-16_ohm_m2": 14.2, "lowest_plasma_frequency_eV": 3.7, "highest_plasma_frequency_eV": 5.63, "resistivity_times_mean_free_path_along_best_axis_1e-16_ohm_m2": 10.7, "resistivity_times_mean_free_path_along_worst_axis_1e-16_ohm_m2": 21.5}, "structure": {"cell": {"a": 14.801, "b": 4.094, "c": 5.676, "beta": 107.96}, "sites": [["Pd", "4i", 0.0936, 0, 0.4399], ["Pd", "4i", 0.1605, 0, 0.9669], ["Pd", "4i", 0.2942, 0, 0.694], ["Pd", "4i", 0.4749, 0, 0.2179], ["Ge", "4i", 0.3212, 0, 0.2969], ["Si", "2a", 0, 0, 0]], "relaxed_in": "r²SCAN", "starting_structure": "a calculated one from the Alexandria database"}, "ground_state": {"method": "r²SCAN", "program": "dft", "energy_above_hull_meV_per_atom": 27, "magnetic_order": "none"}, "notes_on_the_results": {"notes": ["The plasma frequency is 5.63 eV along b, 4.63 normal to the ab plane and 3.70 along a, with a root mean square of 4.72. On their own k-mesh, these sums have 0.33 states per eV and atom at the Fermi level.", "The resistivity times λ is 10.7 × 10⁻¹⁶ Ω m² along b, 14.3 at 7° from the normal to the ab plane and 21.5 at 7° from a, with a harmonic mean of 14.2."]}, "run_times": {"this_property": ["r²SCAN single point with band energies, 18 runs (11 atoms, 315 k-points): from 18 s (bands at 137 k-points) to 33 s (bands at 911 k-points) on 16 vCPUs (AMD EPYC), summing to 8.3 min.", "BoltzTraP2, band interpolation and Boltzmann transport, 4 runs (11 atoms, 4 bands): from 6 s (137 irreducible k-points) to 53 s (2,731 irreducible k-points) on 4 vCPUs (AMD EPYC), summing to 79 s.", "BoltzTraP2, band interpolation and Boltzmann transport (11 atoms, 4 bands, 7,774 irreducible k-points): 2.6 min on 32 vCPUs (AMD EPYC).", "Together these used 3.7 vCPU-hours."]}}